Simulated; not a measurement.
{"formula": "CsGdSe4", "space_group": "P4/nbm", "property": "Bader charges", "method": {"name": "r²SCAN+rVV10, with Bader's analysis of the density", "program": "our DFT code", "known_error": "In our tests on over 100 crystals, our DFT code's and VASP's mean charges of an element differed by 0.01 e in the median, and by about 0.3 e at most, in perchlorates, where our DFT code's match a calculation with all the electrons."}, "notes": ["A Bader charge is not an oxidation state: in a salt it's usually smaller, and in an alloy it also counts how the atoms share the space.", "Our own script averages the atoms' charges, and gives any maximum of the density on a bond between two like atoms of a non-metal or metalloid to those atoms.", "The remaining notes are on the crystal's structure and ground state.", "r²SCAN+rVV10 can choose the wrong magnetic order, or give one to a crystal that really has none."], "caution": "The crystal's structure or ground state is in some doubt; see the notes after the results.", "values": {"mean_charges_e": {"Cs": 0.79, "Gd": 1.83, "Se": -0.66}, "mean_basin_volumes_Å3": {"Cs": 38.6, "Gd": 17.1, "Se": 30.0}}, "structure": {"origin_choice": 2, "cell": {"a": 6.299, "c": 8.935}, "sites": [["Cs", "2a", 0.25, 0.25, 0], ["Gd", "2b", 0.25, 0.25, 0.5], ["Se", "8m", 0.1153, 0.8847, 0.3073]], "relaxed_in": "r²SCAN+rVV10", "starting_structure": "a calculated one, made by putting other elements into a structure from the Materials Project or the Crystallography Open Database and relaxing it with the learned potential PET-OMat"}, "ground_state": {"method": "r²SCAN+rVV10", "program": "our DFT code", "energy_above_hull_meV_per_atom": 0, "magnetic_order": "antiferromagnetic"}, "notes_on_the_results": {"notes": ["The remaining notes are on the crystal's structure and ground state.", "At its size, the gap in r²SCAN+rVV10 is typically 20 to 40% too narrow, by our tests, and can be under half the real one."]}, "run_times": {"this_property": ["Our DFT code, r²SCAN+rVV10 single point with Bader charges (12 atoms, 108 k-points, spin-polarised): 7.2 min on 4 vCPUs (Intel Xeon)."]}}